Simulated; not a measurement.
{"formula": "La4Al2O9", "space_group": "P2_1/c", "property": "point defect", "of": {"defect": "Al vacancy", "site": ["Al", "4e", 0.1503, 0.1937, 0.6229]}, "method": {"name": "HSE06 supercell at one k-point, with the atoms held where r²SCAN left them after a search in PBEsol, and corrected for its size", "program": "VASP 6.6.1, with our DFT code for the band gap and the permittivities, and pydefect 0.10.1 for the correction"}, "notes": ["At a charge of −1 or above, the vacancy's holes can bond the anions around it in many ways. So further starting structures brought those anions together, or moved one towards the empty site. The most promising new structures, if any, were also relaxed in r²SCAN, and count where it finds them clearly lower. A still lower one isn't ruled out. Much of the conduction-band bottom lies on La, whose 4f levels r²SCAN misplaces, so the defect's levels are less sure than usual.", "Only the nearest neighbours are listed, so longer bonds may be left out.", "The remaining notes are on the crystal's structure and ground state.", "The gap in r²SCAN is typically 20 to 30% too narrow, by our tests."], "caution": "Some of these results are doubtful; see the notes after them.", "values": {"host_band_gap_eV": 5.71, "stable_charges": [3, 2, 1, 0, -1, -3], "transition_levels": [{"charges": "+3/+2", "above_valence_band_eV": 0.76, "below_conduction_band_eV": 4.96}, {"charges": "+2/+1", "above_valence_band_eV": 1.38, "below_conduction_band_eV": 4.33}, {"charges": "+1/0", "above_valence_band_eV": 1.76, "below_conduction_band_eV": 3.96}, {"charges": "0/-1", "above_valence_band_eV": 2.06, "below_conduction_band_eV": 3.66}, {"charges": "-1/-3", "above_valence_band_eV": 2.41, "below_conduction_band_eV": 3.31}]}, "structure": {"cell": {"a": 7.946, "b": 11.087, "c": 11.449, "beta": 109.82}, "sites": [["La", "4e", 0.0246, 0.0943, 0.2922], ["La", "4e", 0.1667, 0.6256, 0.5737], ["La", "4e", 0.3369, 0.1262, 0.9173], ["La", "4e", 0.4721, 0.5811, 0.188], ["Al", "4e", 0.1503, 0.1937, 0.6229], ["Al", "4e", 0.2721, 0.6957, 0.8689], ["O", "4e", 0.0633, 0.7392, 0.8778], ["O", "4e", 0.0703, 0.0079, 0.8981], ["O", "4e", 0.1374, 0.2284, 0.4708], ["O", "4e", 0.2029, 0.0445, 0.6748], ["O", "4e", 0.2694, 0.7172, 0.2388], ["O", "4e", 0.281, 0.2156, 0.2471], ["O", "4e", 0.279, 0.5443, 0.8268], ["O", "4e", 0.4146, 0.7336, 0.0172], ["O", "4e", 0.4252, 0, 0.1064]], "relaxed_in": "r²SCAN", "starting_structure": "a calculated one from the Materials Project"}, "ground_state": {"method": "r²SCAN", "program": "our DFT code", "energy_above_hull_meV_per_atom": 12, "magnetic_order": "none"}, "notes_on_the_results": {"notes": ["Charges from +3 to −3 were calculated, in a supercell of 120 atoms whose images lie 11.5 Å apart. There, at one mean-value k-point, away from Γ, VASP relaxed 60 defect structures with PBEsol, and then, with r²SCAN, the best at each charge that the defect held. A relaxation stops, often at its first step in the second functional, once it is predicted to gain under 4 meV more in the first or 8 meV in the second, and that gain is counted. One that runs out of steps may have up to 50 meV left. The size correction (after Kumagai and Oba) uses a static permittivity of 13.2 to 17.8 by axis. Of two sites it is on the one that is lowest at a charge of −3, by 0.01 eV in PBEsol. Its other charges were started only there, and on another site its levels may differ.", "VASP then ran HSE06 on seven of the defect's structures and on the perfect cell, with the atoms held. Those are the states that were stable in r²SCAN or might become so, and the hybrid hasn't tested any other charge. The valence-band top is the perfect cell's highest level, moved by r²SCAN's step from its k-point to the true top, and the gap of 5.7 eV is HSE06's by our DFT code.", "As the Fermi level rises through the gap, the defect's charge goes from +3 to +2, then +1, then 0, then −1, then −3. (+3/+2) lies 0.76 eV above the valence-band top and 4.96 eV below the conduction-band bottom. (+2/+1) lies 1.38 eV above the valence-band top and 4.33 eV below the conduction-band bottom. (+1/0) lies 1.76 eV above the valence-band top and 3.96 eV below the conduction-band bottom. (0/−1) lies 2.06 eV above the valence-band top and 3.66 eV below the conduction-band bottom. (−1/−3) lies 2.41 eV above the valence-band top and 3.31 eV below the conduction-band bottom. It takes more than one electron at once (negative U), and there the charge −2 lies 0.33 eV higher.", "Counting from the valence-band top, the study from r²SCAN's energies, in the same gap, has (+3/+2) at 0.99 eV; (+2/+1) at 1.39 eV; (+1/0) at 1.66 eV; (0/−1) at 2.01 eV; (−1/−3) at 2.32 eV.", "At a charge of −3, its 4 nearest O (at first 1.76 Å away) move by 0.2 to 0.5 Å outwards. At a charge of −1, one O atom nearby moves 1.9 Å, and then has 1 O at 1.48 Å. At a charge of 0, with one unpaired electron and 95% of the atoms' spin on two O, one O atom nearby moves 1.9 Å, and then has 1 O at 1.35 Å. At a charge of +1, one O atom nearby moves 2.1 Å, into the empty site, and then has 2 O at 1.44 to 1.48 Å. At a charge of +2, with one unpaired electron and 95% of the atoms' spin on three O, one O atom nearby moves 2.0 Å, into the empty site, and then has 2 O at 1.35 to 1.38 Å.", "At a charge of +2, HSE06 leaves a force of 1.5 eV/Å, net of any in the perfect cell, on an atom, so that state might gain up to some tenths of an eV by relaxing.", "In r²SCAN another spin lay about as low at a charge of +3. The hybrid wasn't run with that spin, so such a charge may be more stable than it seems here.", "HSE06 often makes so wide a gap too narrow, by a few tenths of an eV or, in the widest, by over 2 eV, so levels may lie further from one edge or both than is given, and one just inside the true gap may be missed."], "on_the_method": {"known_error": "This sort of defect wasn't checked systematically, but donors' levels deeper than 0.1 eV were 0.3 eV from measured ones on average, and anion vacancies' 0.5 eV."}}, "run_times": {"this_property": ["Our DFT code, r²SCAN single point (60 atoms, 12 k-points): 15 s on 16 vCPUs (AMD EPYC).", "Our DFT code, HSE06 single point with band energies (60 atoms, 6 k-points, bands at 1 k-point): 7.9 min on 32 vCPUs (AMD EPYC).", "Our DFT code, r²SCAN single point with band energies (60 atoms, 24 k-points, bands at 4 k-points): 22 s on 16 vCPUs (AMD EPYC).", "Our DFT code, r²SCAN DFPT Γ-point phonons, permittivity and Born charges with their ground state (60 atoms, 12 k-points, further k-points of its own for the field's response): 6.8 min on 16 vCPUs (AMD EPYC).", "pydefect, finite-size charge corrections, 74 runs: 2 to 4 s each on 4 vCPUs, summing to 3.1 min.", "Its runs, timed or not, include those on the perfect crystal, and the semilocal search for the defect's structures."]}}